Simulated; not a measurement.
{"formula": "TlCr2Cl6", "space_group": "P2_1/m", "property": "relaxed structure and formation energy", "method": {"name": "r²SCAN+U+rVV10 (U = 1 eV on Cr)", "program": "our DFT code", "known_error": "On oxides and halides with a U in our tests, it missed measured formation enthalpies by 0.03 eV per atom and volumes by 2% on average. Its competing phases and elements may have used any of our builds. Put on one zero, their energies agreed within 0.13 meV per atom in nine of ten, but about one magnetic run in fifty ended in another state."}, "notes": ["A learned potential took the relaxation's first steps, and DFT finished it. No distortion of lower symmetry was looked for, except any that an order of spins or orbitals brings, so the crystal may be unstable against one.", "The values with spin–orbit coupling rest on a further run, with no atom moved and the spins started along c. All the others leave it out. In our tests on six compounds, our DFT code and VASP differed by 0.01 eV per atom on average in the coupling's effect on the formation energy.", "The hull is built from a list of measured and predicted phases of these elements, in the same method. Most of those were relaxed by a learned potential and then loosely by DFT, which in a few left the potential's cell as it was.", "The energies of the metals with a U, and of O₂, F₂ and Cl₂, each have a shift that is fitted to measured formation enthalpies.", "The states at the Fermi level are averaged over about 0.1 eV.", "A label such as Cl1 counts that element's sites, in the structure's order.", "The formation energy is relative to hcp Tl, Cr's fitted energy and Cl₂'s fitted energy.", "r²SCAN+U+rVV10 can choose the wrong magnetic order, or give one to a crystal that really has none."], "caution": "Some of these results are doubtful; see the notes after them.", "structure": {"cell": {"a": 6.292, "b": 10.887, "c": 6.975, "beta": 90.19}, "sites": [["Tl", "2e", 0.2123, 0.25, 0.49], ["Cr", "4f", 0.2612, 0.5853, 0.9843], ["Cl", "2e", 0.6151, 0.25, 0.2304], ["Cl", "2e", 0.8762, 0.25, 0.8318], ["Cl", "4f", 0.063, 0.0588, 0.1993], ["Cl", "4f", 0.4309, 0.0722, 0.808]], "relaxed_in": "r²SCAN+U+rVV10 (U = 1 eV on Cr)", "before_relaxation": {"source": "a calculated one from the Alexandria database", "space_group": "P-31m", "cell": {"a": 6.371, "c": 7.127}, "sites": [["Tl", "1a", 0, 0, 0], ["Cr", "2d", "1/3", "2/3", 0.5], ["Cl", "6k", 0.3717, 0, 0.3088]]}}, "values": {"formation_energy_eV_per_atom": -1.308, "energy_above_hull_meV_per_atom": 54, "band_gap_eV": 0.0, "states_at_fermi_level_per_eV_per_atom": 0.29, "unenhanced_sommerfeld_coefficient_mJ_per_K2_per_mol_of_atoms": 0.69, "density_g_per_cm3": 3.62, "volume_Å3_per_atom": 26.54, "magnetic_order": "ferromagnetic", "kind_of_order_is_decided_in_this_method": false, "net_moment_μB_per_formula_unit": 7.0, "formation_energy_with_spin_orbit_eV_per_atom": -1.287, "band_gap_with_spin_orbit_eV": 0.0, "states_at_fermi_level_with_spin_orbit_per_eV_per_atom": 0.29, "dimensions_of_bonding": 3, "is_polar": false, "nearest_neighbours_Å": {"Cr–Cl": 2.37, "Tl–Cl": 3.05}, "neighbours": {"Tl": "6 Cl at 3.05 to 3.25 Å [TlCl₆ octahedron, angles 73 to 107°]", "Cr": "6 Cl at 2.37 to 2.51 Å [CrCl₆ octahedron, angles 80 to 99°]", "Cl1": "2 Cr at 2.46 Å (93° apart) and 1 Tl at 3.12 Å", "Cl2": "2 Cr at 2.37 Å (98° apart) and 1 Tl at 3.19 Å", "Cl3": "2 Cr at 2.42 and 2.51 Å (100° apart) and 1 Tl at 3.05 Å", "Cl4": "2 Cr at 2.37 and 2.42 Å (95° apart) and 1 Tl at 3.25 Å"}, "shortest_distances_of_other_pairs_Å": {"Cr–Cr": 3.54}, "lowest_mixture_of_other_formulas": [{"formula": "Tl3Cr2Cl9", "space_group": "P6_3/mmc", "share_of_atoms": 0.518, "formation_energy_eV_per_atom": -1.353, "structure_is_from": "Alexandria"}, {"formula": "CrCl2", "space_group": "Pnnm", "share_of_atoms": 0.333, "formation_energy_eV_per_atom": -1.346, "structure_is_from": "the Materials Project"}, {"formula": "CrCl3", "space_group": "R-3", "share_of_atoms": 0.148, "formation_energy_eV_per_atom": -1.428, "structure_is_from": "the Materials Project"}], "energy_above_that_mixture_meV_per_atom": 54}, "notes_on_the_results": {"notes": ["The crystal's relaxation began in space group P-31m with 9 atoms in the primitive cell, and didn't keep that symmetry.", "Through its 6 Cl, Tl shares corners with 12 Cr. Through its 6 Cl, Cr shares edges with 3 Cr, and corners with 6 Tl.", "Another structure of this formula, one from Alexandria in space group P-31m, lies 2 meV per atom above the crystal, which counts as a tie, and has nearly the same volume.", "The magnetic order is undecided, since an order that lay near or below parallel spins in rougher runs has no final run on this structure.", "Occupations of the d shells' natural orbitals, out of 1 for each spin, with U = 1 eV on Cr: Cr, majority 0.99 × 3, 0.68, 0.33 and minority 0.20, 0.16, 0.06 × 2, 0.05.", "The electrons with a U may settle in several states, and this is the lowest that a search found in this cell.", "Any gap is under 0.05 eV. Its Fermi level lies about 0.2 eV above a gap of about 1.4 eV, with 2 electrons between them for every 18 atoms, and about 0.2 eV below a gap of about 0.5 eV, with 2 holes between them for every 18 atoms.", "The crystal comes out as a metal with its U, which suits insulators: a U favours moments, and an order of charges or orbitals that would open a gap can be missed."]}, "run_times": {"relaxation_and_ground_state": ["The learned potential PET-OMat, first guess at the structure, which DFT may not use (9 atoms): 12 s on 4 vCPUs (AMD EPYC).", "Our DFT code, r²SCAN+U+rVV10 single point (9 atoms, 4×4×4 k-mesh, spin-polarised): 47 s on 4 vCPUs (Intel Xeon).", "Our DFT code, r²SCAN+U+rVV10 search for the lowest filling of the orbitals, 2 runs (9 atoms, 12 k-points, spin-polarised, light settings): 12 s to 2.3 min each on 4 vCPUs (AMD EPYC).", "Our DFT code, r²SCAN+U+rVV10 search for the lowest filling of the orbitals (36 atoms, 4 k-points, spin-polarised, light settings): 53 s on 16 vCPUs (Intel Xeon).", "Our DFT code, r²SCAN+U+rVV10 single point, 7 runs (9 atoms, spin-polarised): from 12 s (45 k-points) to 42 s (4×4×4 k-mesh) on 4 vCPUs (AMD EPYC), summing to 2.8 min.", "Our DFT code, r²SCAN+U+rVV10 single point, 24 runs (spin-polarised): from 9 s (9 atoms, 108 k-points, light settings) to 1.9 min (36 atoms, 40 k-points, light settings) on 16 vCPUs, summing to 9.3 min.", "Our DFT code, r²SCAN+U+rVV10 relaxation, 9 runs (spin-polarised): from 17 s (9 atoms, 160 k-points, 4 steps) to 8.4 min (36 atoms, 96 k-points, 8 steps) on 16 vCPUs, summing to 22 min.", "Our DFT code, r²SCAN+U+rVV10 single point with band energies, 3 runs (18 atoms, 192 k-points, spin-polarised): from 61 s (bands at 32 k-points) to 87 s (bands at 245 k-points) on 16 vCPUs, summing to 3.7 min.", "Our DFT code, r²SCAN+U+rVV10 single point with density of states (18 atoms, 50 k-points, 400-point k-mesh for the density of states, spin-polarised): 86 s on 16 vCPUs (AMD EPYC).", "Our DFT code, r²SCAN+U+rVV10+SOC single point with density of states (18 atoms, 50 k-points, 400-point k-mesh for the density of states): 9.0 min on 32 vCPUs (AMD EPYC).", "Together these used 15 vCPU-hours."]}}